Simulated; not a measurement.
{"formula": "Ba3MnMo2O9", "space_group": "C2", "property": "magnetic ordering temperature, exchange couplings and magnons", "method": {"name": "r²SCAN+U (U = 1.7 eV on Mn and 2.7 eV on Mo) fit to collinear orders' energies, with a classical Monte Carlo", "program": "The DFT code and UppASD 6.0.2", "known_error": "On oxides and fluorides with a U it was mostly too low, and came within a quarter of the measured ordering temperature for 7 of 9 in our first test but only 1 of 11 in a second, where it gave 0.1 to 2 times the measured one, and it was far too high for a ferromagnetic iodide."}, "notes": ["These values belong to the calculated collinear order, which may well not be the real one, and another order would have others.", "The couplings are from the energies of collinear orders, with the relaxed crystal held. 25 runs were made, in cells of up to 30 atoms. The k-meshes have 45 to 90 points.", "The model leaves out anisotropy, which can hold a collinear order against a small gain.", "The Curie–Weiss temperature is much rougher than an ordering temperature, and can have the wrong sign where couplings compete.", "A coupling's neighbours are the number of such pairs that an atom of its first site has, on average.", "With a U the couplings and magnons may still be too strong. Classical spins order too low, which can hide that in the temperature.", "The remaining notes are on the crystal's structure and ground state.", "The gap in r²SCAN+U may be too narrow, but a U on Mo or W can also open a gap in a crystal that is really a metal.", "r²SCAN+U can choose the wrong magnetic order, or give one to a crystal that really has none.", "With a U, an order of the d orbitals can distort a crystal far more than it really does."], "caution": "Some of these results are doubtful; see the notes after them.", "structure": {"cell": {"a": 10.108, "b": 5.763, "c": 7.114, "beta": 90.73}, "sites": [["Ba", "2a", 0, 0, 0], ["Ba", "4c", 0.1666, 0.495, 0.3365], ["Mn", "2b", 0, 0.9997, 0.5], ["Mo", "4c", 0.1658, 0.4944, 0.8281], ["O", "2a", 0, 0.4992, 0], ["O", "4c", 0.0872, 0.2558, 0.6772], ["O", "4c", 0.0896, 0.7346, 0.6865], ["O", "4c", 0.1745, 0.9911, 0.3248], ["O", "4c", 0.2466, 0.2756, 0.0021]], "relaxed_in": "r²SCAN+U (U = 1.7 eV on Mn and 2.7 eV on Mo)", "starting_structure": "a calculated one from the Open Quantum Materials Database"}, "values": {"curie_temperature_K": null, "mean_field_temperature_K": null, "curie_weiss_temperature_K": -52, "model_keeps_the_order": false, "magnon_bandwidth_meV": null, "mean_spins_with_what_they_induce_μB": {"Mn": 5.0, "Mo": 1.0}, "chief_couplings": [{"pair": "Mn–Mo", "distance_Å": 4.04, "neighbours": 2, "spins": "opposed", "J_meV": -9.3}, {"pair": "Mn–Mo", "distance_Å": 4.08, "neighbours": 2, "spins": "opposed", "J_meV": 4.8}, {"pair": "Mn–Mo", "distance_Å": 4.13, "neighbours": 2, "spins": "opposed", "J_meV": -7.2}, {"pair": "Mn–Mo", "distance_Å": 5.82, "neighbours": 2, "spins": "opposed", "J_meV": 1.3}, {"pair": "Mn–Mo", "distance_Å": 5.86, "neighbours": 2, "spins": "opposed", "J_meV": -2.2}, {"pair": "Mn–Mo", "distance_Å": 7.07, "neighbours": 2, "spins": "opposed", "J_meV": -1.1}, {"pair": "Mo–Mo", "distance_Å": 4.13, "neighbours": 2, "spins": "parallel", "J_meV": 4.0}, {"pair": "Mo–Mo", "distance_Å": 4.17, "neighbours": 1, "spins": "parallel", "J_meV": 7.0}, {"pair": "Mo–Mo", "distance_Å": 5.76, "neighbours": 2, "spins": "parallel", "J_meV": 0.8}, {"pair": "Mo–Mo", "distance_Å": 5.82, "neighbours": 2, "spins": "parallel", "J_meV": -4.0}, {"pair": "Mo–Mo", "distance_Å": 5.82, "neighbours": 2, "spins": "parallel", "J_meV": -2.0}, {"pair": "Mn–Mn", "distance_Å": 5.76, "neighbours": 2, "spins": "parallel", "J_meV": -0.9}, {"pair": "Mn–Mn", "distance_Å": 5.82, "neighbours": 4, "spins": "parallel", "J_meV": -0.5}]}, "ground_state": {"method": "r²SCAN+U", "program": "dft", "energy_above_hull_meV_per_atom": 11, "magnetic_order": "ferrimagnetic", "kind_of_order_is_decided_in_this_method": false}, "notes_on_the_results": {"notes": ["They are fitted to E = −Σ J e·e over pairs of unit vectors, so a positive J favours parallel spins. There are 16 couplings, out to 7.1 Å, which take in those of longer bonds. Of the couplings, 3 are too small to tell from none, and taken as none. The fit misses the energies by 0.23 meV per spin, where those energies span 27 meV per spin.", "All of one atom's couplings add up to: Mn +23.8, Mo +18.6 meV. In such a sum each counts as positive where it favours this order. In the model, parallel spins lie 18 meV per spin above this order, with the structure held.", "Cooled in UppASD, the model ends in a spiral or canted state, 1.6 meV per spin below this order. That gain is 13.8% of the cooled state's energy. In that state the Mn–Mo pairs at 4.04 Å that are opposed in this order have a mean cosine of −0.33, and the Mo–Mo pairs at 5.82 Å that are parallel in this order have a mean cosine of −0.32.", "In a classical Monte Carlo (UppASD) the cooled state orders at 26 K, against 91 K in mean field. Since that state isn't the collinear order that was calculated, neither of its temperatures is given as a value. In a ferrimagnet the Curie–Weiss temperature describes only the susceptibility far above the transition, and says little about the transition itself.", "With the same couplings, quantum spins that all had one S would have mean-field and Curie–Weiss temperatures (S + 1)/S times as large as these classical ones. But the model's moments differ in size, and if the real spins do too, no such factor holds.", "The remaining notes are on the crystal's structure and ground state.", "The crystal's relaxation began in space group P-3m1 with 15 atoms in the primitive cell, and didn't keep that symmetry.", "The magnetic order is undecided, since the lowest states are too close to rank with confidence.", "The gap depends on the order: in r²SCAN+U and on the same k-points, another state, with opposed spins and no net moment, has a gap that is 0.43 eV wider."]}, "run_times": {"this_property": ["r²SCAN+U single point, 25 runs (spin-polarised): from 15 s (15 atoms, 90 k-points) to 65 s (30 atoms, 60 k-points) on 16 vCPUs (AMD EPYC), summing to 15 min.", "UppASD, classical Heisenberg Monte Carlo temperature scan with the model's ground state (3 spins and 24 couplings per cell, supercells of some thousands of spins): 43 s on 16 vCPUs (AMD EPYC).", "Together these used 4.3 vCPU-hours."]}}